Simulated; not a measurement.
{"formula": "Sr7SnP6", "space_group": "Ibam", "property": "band gap under pressure", "method": {"name": "r²SCAN+rVV10, from cells of slightly less and more volume with the shape and atoms relaxed, at 0 K", "program": "dft", "known_error": "In our tests of r²SCAN on nine mostly stiff crystals without moments, the gap's dE/d ln V was on average 1.0 eV from the measured one and its dE/dP 7 meV per GPa, though a soft crystal's error per GPa can be many times that."}, "notes": ["The slopes leave out spin–orbit coupling, which can change them.", "The remaining notes are on the crystal's structure and ground state.", "The gap in r²SCAN+rVV10 is typically 20 to 30% too narrow, by our tests."], "caution": "Some of these results are doubtful; see the notes after them.", "values": {"gap_slope_with_pressure_meV_per_GPa": 6.9, "gap_slope_with_log_volume_eV": -0.29, "least_direct_gap_slope_with_log_volume_eV": -0.34, "hydrostatic_bulk_modulus_GPa": 41.4}, "structure": {"cell": {"a": 7.906, "b": 14.343, "c": 15.444}, "sites": [["Sr", "4a", 0, 0, 0.25], ["Sr", "8j", 0.2165, 0.0486, 0], ["Sr", "16k", 0.1222, 0.2848, 0.1301], ["Sn", "4b", 0.5, 0, 0.25], ["P", "8j", 0.1104, 0.8442, 0], ["P", "16k", 0.2008, 0.3868, 0.3191]], "relaxed_in": "r²SCAN+rVV10", "starting_structure": "a calculated one from the Alexandria database"}, "ground_state": {"method": "r²SCAN+rVV10", "program": "dft", "energy_above_hull_meV_per_atom": 89, "band_gap_eV": 1.32, "band_gap_with_spin_orbit_eV": 1.32, "magnetic_order": "none"}, "notes_on_the_results": {"notes": ["With 2% less and more volume (steps of 0.02 in ln V), and the shape and atoms relaxed, the pressure changes by +0.86 and −0.79 GPa, which is a bulk modulus of 41.4 GPa. Each 1% of volume changes a by 0.25%, b by 0.28% and c by 0.47%.", "The r²SCAN+rVV10 gap changes by +4 meV when squeezed and by −7 meV when stretched, so dE/d ln V is −0.29 eV and dE/dP is 6.9 meV per GPa.", "The least direct gap changes by +5 meV when squeezed and by −8 meV when stretched, so its dE/d ln V is −0.34 eV and its dE/dP is 8.3 meV per GPa.", "A slope of under 1 eV in the volume is within the method's error, so even its sign is unsure."]}, "run_times": {"this_property": ["r²SCAN+rVV10 relaxation in a fixed cell, 6 runs (28 atoms, 45 k-points): from 16 s (3 steps) to 55 s (4 steps) on 16 vCPUs, summing to 3.1 min.", "r²SCAN+rVV10 single point with band energies, 3 runs (28 atoms, bands at 27 k-points): from 12 s to 46 s (both of those: 16 k-points) on 16 vCPUs, summing to 95 s.", "Together these used 75 vCPU-minutes."]}}